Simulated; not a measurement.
{"step": "(CH3)3CNH2* → CH3C(CH2)(CH3)NH2* + H*", "covered_by": "C2H5*, 5 in the cell, or 4.9 a nm²", "face": "Ru(0001)", "about": "Part of a network of reactions for the thermal atomic layer deposition of Ru on itself. The slab was cut from the crystal at rev-vdW-DF2's lattice (a = 2.711, c = 4.276 Å), and is 6.4 Å thick, with its lowest 50% of atoms held. In rev-vdW-DF2's tests of this slab with Cl, CO and an adatom, a finer k-mesh than the energies' moved an energy of adsorption by up to 0.01 eV (0.5%), a wider cell (where the site was the same) by 0.01 eV (0.6%), and more held layers by 0.07 eV (3.3%), where the percentages are of those energies' mean size.", "method": "Plane-wave PAW DFT in our DFT code. rev-vdW-DF2 made the structures and vibrations, from starts that learned potentials proposed, and r²SCAN+rVV10, optB88-vdW and RPBE are single points on those structures. optB88-vdW is close kin to rev-vdW-DF2, so their agreement shows little. RPBE has no dispersion, so it binds large fragments too weakly, to the slab and to each other. A star marks what is adsorbed. Energies are electronic, with no zero-point energy unless they say so. PET-MAD ran with D3 dispersion. The slab is Ru64, with its lowest 32 atoms held, in a cell of 1.02 nm² by 25 Å, with a dipole correction. Its k-mesh is 2×2 shifted for structures and 3×3 shifted for energies, which are extrapolated from a Gaussian smearing of 0.2 eV. Each energy had a search for lower electronic states. rev-vdW-DF2's also tested for a magnet, and the other methods have spin only where it found one. In a bond or a structure the slab's atoms are marked (s) and the layer's (l), and z is from the slab's highest atom under the layer alone. Atoms count as bonded within 1.22 times the sum of their covalent radii plus 0.1 Å, and hollows of different stacking aren't told apart. Wavenumbers are with the slab held still, so by the reduced mass the stretch of a bond to one of its atoms is too low, by up to about half where that atom is much the lighter. The layer is held still too, so the stretch of a heavy atom's bond to one of its light atoms can be several times too low. The layer's copies are spectators, and whatever the equation names is added to them. Every structure has that same count, which stay whole on the slab but are arranged anew, and its energy is taken against the layer alone, as its own search arranged it, which needn't be the lowest way. What is added can squeeze the spectators into the rest of a small cell, which can cost more than on a wide face at this coverage. Only a metal atom that is added, bare or in a complex, may bond to spectators, and not if one of its ligands is their like. Any other bond to one counts as another species, and so as another step. Whether such a layer would form, or last at a process's temperature, isn't tested here. Each reactant and product is at its lowest found, in a cell of its own with the whole layer.", "the_layer_alone_in_rev-vdW-DF2": {"copies_by_their_bonds": {"C to 3 Ru; H to 1 Ru": 2, "C to 2 Ru": 1, "C to 3 Ru; H to 1 Ru (×2)": 1, "C to 1 Ru": 1}}, "search": "The learned potential PET-MAD began 18 scans and 40 guesses with the bonds half made, tried tops in 112 further arrangements of the spectators, and refined the lowest. DFT tried 3 of its lowest paths, and a lower one may exist. Moves between sites, of the spectators too, are taken to be faster than the step.", "known_errors": ["Against 15 barriers of small molecules on Ru, Rh, Ir and NiAl, derived from measurements (three are those of functionals that match molecular beams, one of them RPBE), the mean absolute error was 0.41 eV (46% of the mean size) in rev-vdW-DF2, 0.50 (55%) in r²SCAN+rVV10, 0.35 (39%) in optB88-vdW and 0.16 (18%) in RPBE. On average rev-vdW-DF2 put the 7 from the gas 0.56 eV (77%) too low, the 5 splittings on the surface 0.29 eV (31%) too low and the 3 recombinations 0.28 eV (22%) too high. In rev-vdW-DF2, 29 differences between them of over 0.2 eV (0.87 on average) were 58% off, and 86% had the right sign. So rev-vdW-DF2 missed our pass mark (0.2 eV and 25%, with differences under 50% off and 85% right in sign). RPBE met it. Trends between faces are barely tested. No measured case had a halogen, a precursor or a large ligand, or was on Mo or a silicide.", "That check is of clean faces. Among spectators only two values were checked, water's binding among O on Ru and CO's barrier to burning among O on Rh (with 0.44 of a layer, against the measured 0.5), and the mean absolute error was 0.18 eV (20% of the mean size) in rev-vdW-DF2, 0.33 (37%) in r²SCAN+rVV10, 0.18 (21%) in optB88-vdW and 0.27 (30%) in RPBE. These are too few for a pass.", "A lower arrangement may exist. A fragment that is no step's reactant has seldom had such a start.", "Of 161 random states and tops on covered faces, a search twice as long from another seed found one lower by over 0.1 eV for 29 (18%), by 1.12 eV at most, and only a higher one for 25. It found one for 1 of the 2 that had none.", "In 14 random cases with no spin in the narrower cells, VASP's r²SCAN+rVV10 gave the saddles' heights over their two ends within 0.008 eV of this program's on average (1.0% of their mean size), and 0.04 eV at worst."], "outcome": "The top is a saddle that was converged on DFT's forces, with a negative curvature along its mode. DFT relaxations from its two sides gave the structures before and after it. Those could stop at 0.05 eV/Å, so either may be a shelf and no true minimum.", "top_above_the_reactants_eV": {"covered": {"rev-vdW-DF2": 0.72, "r²SCAN+rVV10": 0.75, "optB88-vdW": 0.87, "RPBE": 1.07, "range": "0.35 eV, 41% of their mean size (0.15 eV without RPBE)"}, "clean": {"rev-vdW-DF2": 0.57, "r²SCAN+rVV10": 0.56, "optB88-vdW": 0.69, "RPBE": 0.85}}, "top_above_the_free_molecule_eV": {"covered": {"rev-vdW-DF2": 0.21, "r²SCAN+rVV10": 0.05, "optB88-vdW": 0.12, "RPBE": 2.27, "range": "2.22 eV, 335% of their mean size (0.16 eV without RPBE)", "signs": "agree"}, "clean": {"rev-vdW-DF2": -0.86, "r²SCAN+rVV10": -1.09, "optB88-vdW": -0.79, "RPBE": 0.54}}, "rise_of_the_top_from_the_clean_face_eV": {"rev-vdW-DF2": 1.07, "r²SCAN+rVV10": 1.14, "optB88-vdW": 0.91, "RPBE": 1.72, "range": "0.81 eV, 67% of their mean size (0.23 eV without RPBE)", "signs": "agree"}, "rates": {"about": "By transition-state theory, at kT/h over the highest in free energy of the top and the two sides, with no tunnelling, diffusion or count of equivalent paths. Where two fragments meet, a constant is per site, and is to be multiplied by both coverages. The adsorbate's atoms vibrate harmonically on a rigid slab, with imaginary modes and those under 50 cm⁻¹ raised to that, which understates the entropy of what is loosely bound. They leave out the layer's own vibrations and the entropy of its arrangements. The products apart have no energy here, so no rise to them is counted.", "°C": [200, 300, 400], "forward": {"rev-vdW-DF2_zero_point_change_to_the_top_eV": -0.17, "rev-vdW-DF2_prefactor_over_the_top_at_300_°C_per_s": "1.6e+12", "log10_rate_constant_per_s": {"rev-vdW-DF2": [6.4, 7.4, 8.2], "r²SCAN+rVV10": [6.1, 7.2, 7.9], "optB88-vdW": [4.8, 6.1, 7.0], "RPBE": [2.6, 4.3, 5.5], "range": [3.8, 3.1, 2.7], "range_without_RPBE": [1.6, 1.3, 1.2]}}, "from_the_gas": {"about": "Of an ideal gas that is trapped at every collision, and then either leaves or takes this step, on 15 sites a nm². It assumes a free way to where the path begins, which may be a ready hole in the layer, so the real chance may be orders of magnitude lower.", "collisions_per_site_and_s_at_10_Pa": [9400.0, 8600.0, 7900.0], "log10_chance_per_collision_if_the_way_in_is_free": {"rev-vdW-DF2": [-7.1, -6.8, -6.5], "r²SCAN+rVV10": [-5.4, -5.4, -5.3], "optB88-vdW": [-6.2, -6.0, -5.9], "RPBE": [-29.0, -24.9, -21.9], "range": [23.6, 19.5, 16.6], "range_without_RPBE": [1.7, 1.4, 1.2]}}}, "in_rev-vdW-DF2": {"apart": {"(CH3)3CNH2*": "N to 1 Ru", "H*": "H to 3 Ru"}, "along_the_path": {"before": {"eV_against_the_top_on_the_structures_mesh": -0.49, "parting_C6–H7_Å": 1.13, "bonded": "N to 1 Ru"}, "top": {"eV_against_the_top_on_the_structures_mesh": 0.0, "parting_C6–H7_Å": 1.54, "bonded": "C to 1 Ru; H to 1 Ru; N to 1 Ru"}, "after": {"eV_against_the_top_on_the_structures_mesh": -0.53, "parting_C6–H7_Å": 2.51, "bonded": "C to 1 Ru; H to 3 Ru; N to 1 Ru"}}, "at_the_top": {"bonds_to_the_slab_Å": {"C6–Ru(s)": [2.29], "H7–Ru(s)": [1.71], "N14–Ru(s)": [2.18]}, "own_bonds_Å": {"C1–C5": 1.52, "C5–C6": 1.52, "C5–C10": 1.54, "C5–N14": 1.49}, "bader_charge_e": -0.07, "bader_charges_e": {"C1": 0.01, "C5": 0.34, "C6": -0.17, "C10": 0.01, "N14": -0.98}, "work_function_eV": {"the_layer_alone": 3.69, "with_it": 3.39}, "wavenumbers_cm-1": "998i 86 128 130 157 223 246 264 314 364 373 414 428 510 566 598 743 774 893 906 932 965 999 1041 1075 1098 1169 1221 1300 1340 1358 1383 1401 1422 1440 1444 1555 1687 2819 2914 2925 2952 2990 3004 3012 3016 3275 3395", "to_the_nearest_spectators_Å": ["H9–H(l) 1.93", "H8–H(l) 2.04", "H3–H(l) 2.21"], "structure_Å": "C1 0.00 0.00 3.23; H2 0.97 -0.20 3.71; H3 -0.02 -0.57 2.27; H4 -0.79 -0.39 3.88; C5 -0.20 1.49 2.99; C6 -1.50 1.84 2.28; H7 -1.73 0.67 1.29; H8 -2.36 1.52 2.88; H9 -1.56 2.93 2.17; C10 -0.15 2.23 4.34; H11 -0.23 3.32 4.19; H12 0.79 2.01 4.87; H13 -0.99 1.91 4.98; N14 0.92 1.99 2.14; H15 0.97 3.02 2.24; H16 1.82 1.62 2.47; Ru(s) -1.68 1.79 0.00; Ru(s) 1.00 1.81 -0.03; H(l) -2.71 4.11 3.18; H(l) -4.03 0.37 3.17; H(l) -1.58 -2.11 2.56"}}, "notes": ["In RPBE the reactant lies above the free molecule at this structure, so barriers and rates from that state mean little there."], "doubts": ["The barrier to getting through the layer from the gas has no estimate here, and may be what limits this step."], "run_times": ["a search for a fragment's layers with the learned potential PET-MAD (141 atoms): 2,943 s on 16 vCPUs (AMD EPYC).", "anneals by molecular dynamics, and relaxations with a learned potential, and not DFT (99 atoms): 108 s on one shared H100.", "relaxations with a learned potential, and not DFT (99 atoms): 2 s on one shared H100.", "rev-vdW-DF2 relaxation of a slab in our DFT code, 5 runs (99 atoms): 84 to 302 s each on 16 vCPUs (AMD EPYC, Intel Xeon).", "rev-vdW-DF2 single point on a slab in our DFT code, with a search for lower electronic states, 3 runs (99 to 115 atoms): 53 to 1,062 s each on 16 vCPUs (AMD EPYC, Intel Xeon).", "a search for a fragment's poses with the learned potential PET-MAD (80 atoms): 494 s on 16 vCPUs (AMD EPYC).", "a search for a step's saddles with the learned potential PET-MAD, 2 runs (80 to 115 atoms): 447 to 1,311 s each on 16 vCPUs (AMD EPYC).", "a search for a fragment's poses among spectators with the learned potential PET-MAD (115 atoms): 972 s on 16 vCPUs (AMD EPYC).", "rev-vdW-DF2 search for a saddle and its ends in our DFT code, with the learned potential PET-MAD choosing the steps (115 atoms): 2,123 s on 16 vCPUs (Intel Xeon).", "r²SCAN+rVV10 single point on a slab in our DFT code, with a search for lower electronic states, 2 runs (99 to 115 atoms): 129 to 428 s each on 16 vCPUs (AMD EPYC, Intel Xeon).", "optB88-vdW single point on a slab in our DFT code, with a search for lower electronic states, 2 runs (99 to 115 atoms): 46 to 58 s each on 16 vCPUs (AMD EPYC).", "RPBE single point on a slab in our DFT code, with a search for lower electronic states, 2 runs (99 to 115 atoms): 39 to 71 s each on 16 vCPUs (AMD EPYC, Intel Xeon).", "rev-vdW-DF2 force constants of an adsorbate by finite differences in our DFT code, 3 runs (115 atoms): 482 to 1,813 s each on 16 vCPUs (AMD EPYC, Intel Xeon)."]}